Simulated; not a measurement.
{"step": "SiH3OC(CH3)(CHC(CH3)(O))* → SiH2OC(CH3)(CHC(CH3)(O))* + H*", "face": "CsCl-type RuSi(110)", "about": "Part of a network of reactions for the thermal atomic layer deposition of RuSi on itself. The slab was cut from the crystal at rev-vdW-DF2's lattice (a = 2.931 Å), and is 6.3 Å thick, with its lowest 50% of atoms held and Ru and Si outermost. In rev-vdW-DF2 it had the lowest surface energy of 8 endings of 5 low-index faces that aren't polar, each in its smallest cell, at chemical potentials midway between those of the film's equilibria with its two neighbouring solids. In rev-vdW-DF2's tests of this slab with Cl, CO and an adatom, a finer k-mesh than the energies' moved an energy of adsorption by up to 0.03 eV (1.5%), a wider cell (where the site was the same) by 0.02 eV (1.1%), and more held layers by 0.04 eV (2.2%), where the percentages are of those energies' mean size. The film is taken to be this form of the crystal, though it may grow in another, or be amorphous.", "method": "Plane-wave PAW DFT in our DFT code. rev-vdW-DF2 made the structures and vibrations, from starts that learned potentials proposed, and r²SCAN+rVV10, optB88-vdW and RPBE are single points on those structures. optB88-vdW is close kin to rev-vdW-DF2, so their agreement shows little, and RPBE has no dispersion, so it binds large fragments too weakly. A star marks what is adsorbed. Each fragment is alone in its cell on a clean face, where a film that grows is crowded and rough. Energies are electronic, with no zero-point energy unless they say so. The slab is Ru32Si32, with its lowest 32 atoms held, in a cell of 0.97 nm² by 22.5 Å, with a dipole correction. Its k-mesh is 2×2 shifted for structures and 3×3 for energies, which are extrapolated from a Gaussian smearing of 0.2 eV. Each energy had a search for lower electronic states. rev-vdW-DF2's also tested for a magnet, and the other methods have spin only where it found one. Wavenumbers are with the slab held still, so by the reduced mass the stretch of a bond to one of its atoms is too low, by up to about half where that atom is much the lighter. Reactants and products are each at their lowest found, and apart, from runs that aren't among those timed here. For a metal complex that any cycle doses, a whole silane, H2, O2, O3 and N2O, that is only among the forms in which it lands from the gas. Free molecules and solids were relaxed in rev-vdW-DF2 too, in cells and meshes of their own, and each method has one cutoff for them and the slab. Atoms count as bonded within 1.22 times the sum of their covalent radii plus 0.1 Å, and hollows of different stacking aren't told apart.", "search": "The learned potential PET-MAD began 18 scans and 40 guesses with the bonds half made, and refined the lowest, which it also tried at 24 other places. Another learned potential climbed from 32 copies of the lowest tops. DFT tried 3 of the lowest paths, and a lower one may exist. Moves between sites and conformers are taken to be faster than the step. One calculator jumped between all these structures, which is the likely cause of any warning on its trajectory's energy.", "known_errors": ["Against 15 barriers of small molecules on Ru, Rh, Ir and NiAl, derived from measurements (three are those of functionals that match molecular beams, one of them RPBE), the mean absolute error was 0.41 eV (46% of the mean size) in rev-vdW-DF2, 0.50 (55%) in r²SCAN+rVV10, 0.35 (39%) in optB88-vdW and 0.16 (18%) in RPBE. On average rev-vdW-DF2 put the 7 from the gas 0.56 eV (77%) too low, the 5 splittings on the surface 0.29 eV (31%) too low and the 3 recombinations 0.28 eV (22%) too high. In rev-vdW-DF2, 29 differences between them of over 0.2 eV (0.87 on average) were 58% off, and 86% had the right sign. So rev-vdW-DF2 missed our pass mark (0.2 eV and 25%, with differences under 50% off and 85% right in sign). RPBE met it. Trends between faces are barely tested. No measured case had a halogen, a precursor or a large ligand, or was on Mo or a silicide.", "A random 162 steps were searched again on PET-MAD alone, about three times as hard and from another seed. In rev-vdW-DF2 its top was over 0.1 eV lower (about 14% of a typical barrier) in 24, and that much higher in 11. Only 10 of the lower ones were converged saddles that lead to the products, and those were at most 0.5 eV lower.", "As a test of the program alone, VASP made r²SCAN+rVV10 single points on the same structures for 1099 steps of smaller fragments without spin. Its barriers differed from our DFT code's by a mean 0.004 eV (0.6% of their mean size), and by at most 0.03."], "outcome": "The top is a saddle that was converged on DFT's forces, with a negative curvature along its mode. DFT relaxations from its two sides gave the structures before and after it. Those could stop at 0.05 eV/Å, so either may be a shelf and no true minimum.", "top_above_the_reactants_eV": {"rev-vdW-DF2": 0.28, "r²SCAN+rVV10": 0.31, "optB88-vdW": 0.29, "RPBE": 0.29, "range": "0.03 eV, 10% of their mean size (0.03 eV without RPBE)"}, "top_above_the_free_molecule_eV": {"rev-vdW-DF2": -1.93, "r²SCAN+rVV10": -2.06, "optB88-vdW": -1.79, "RPBE": 0.05, "range": "2.11 eV, 145% of their mean size (0.27 eV without RPBE)", "signs": "differ, but only by RPBE's"}, "reaction_energy_eV": {"rev-vdW-DF2": -0.12, "r²SCAN+rVV10": -0.12, "optB88-vdW": -0.11, "RPBE": -0.1, "range": "0.02 eV, 18% of their mean size (0.01 eV without RPBE)", "signs": "agree"}, "rates": {"about": "By transition-state theory, at kT/h over the highest in free energy of the top and the two sides, with no tunnelling, diffusion or count of equivalent paths. Where two fragments meet, a constant is per site, and is to be multiplied by both coverages. The adsorbate's atoms vibrate harmonically on a rigid slab, with imaginary modes and those under 50 cm⁻¹ raised to that, which understates the entropy of what is loosely bound.", "°C": [200, 300, 400], "forward": {"rev-vdW-DF2_zero_point_change_to_the_top_eV": -0.07, "rev-vdW-DF2_prefactor_over_the_top_at_300_°C_per_s": "3.1e+13", "log10_rate_constant_per_s": {"rev-vdW-DF2": [11.1, 11.6, 11.9], "r²SCAN+rVV10": [10.8, 11.3, 11.7], "optB88-vdW": [11.1, 11.5, 11.9], "RPBE": [11.0, 11.5, 11.9], "range": [0.3, 0.3, 0.2], "range_without_RPBE": [0.3, 0.3, 0.2]}}, "backward": {"rev-vdW-DF2_zero_point_change_to_the_top_eV": -0.04, "rev-vdW-DF2_prefactor_over_the_top_at_300_°C_per_s": "1.9e+13", "log10_rate_constant_per_s": {"rev-vdW-DF2": [9.4, 10.1, 10.6], "r²SCAN+rVV10": [9.0, 9.8, 10.4], "optB88-vdW": [9.4, 10.1, 10.6], "RPBE": [9.5, 10.2, 10.7], "range": [0.5, 0.4, 0.3], "range_without_RPBE": [0.4, 0.3, 0.2]}}, "from_the_gas": {"about": "Of an ideal gas that is trapped at every collision, and then either leaves or takes this step, on 15 sites a nm².", "collisions_per_site_and_s_at_10_Pa": [7100.0, 6400.0, 5900.0], "log10_chance_per_collision": {"rev-vdW-DF2": [0.0, 0.0, 0.0], "r²SCAN+rVV10": [0.0, 0.0, 0.0], "optB88-vdW": [0.0, 0.0, 0.0], "RPBE": [-6.8, -6.8, -6.7], "range": [6.8, 6.8, 6.7], "range_without_RPBE": [0.0, 0.0, 0.0]}}}, "in_rev-vdW-DF2": {"apart": {"SiH3OC(CH3)(CHC(CH3)(O))*": "C to 1 Ru and 1 Si; O to 1 Si; C to 1 Ru; Si to 2 Ru and 1 Si; H to 1 Ru (×2)", "SiH2OC(CH3)(CHC(CH3)(O))*": "C to 1 Ru and 1 Si; O to 1 Si; C to 1 Ru; Si to 2 Ru and 1 Si; H to 1 Ru", "H*": "H to 1 Ru"}, "along_the_path": {"before": {"eV_against_the_top_on_the_structures_mesh": -0.22, "parting_Si15–H18_Å": 1.85, "bonded": "C to 1 Ru (×2); O to 1 Si; Si to 2 Ru; H to 1 Ru (×2)"}, "top": {"eV_against_the_top_on_the_structures_mesh": 0.0, "parting_Si15–H18_Å": 3.08, "bonded": "C to 1 Ru (×2); O to 1 Si; Si to 2 Ru and 1 Si; H to 1 Ru (×2)"}, "after": {"eV_against_the_top_on_the_structures_mesh": -0.44, "parting_Si15–H18_Å": 4.23, "bonded": "C to 1 Ru (×2); O to 1 Si; Si to 2 Ru and 1 Si; H to 1 Ru (×2)"}}, "at_the_top": {"bonds_to_the_slab_Å": {"C5–Ru(s)": [2.37], "O6–Si(s)": [1.73], "C7–Ru(s)": [2.31], "Si15–Ru(s)": [2.34, 2.54], "Si15–Si(s)": [2.93], "H16–Ru(s)": [1.74], "H18–Ru(s)": [1.72]}, "own_bonds_Å": {"C1–C5": 1.51, "C5–O6": 1.39, "C5–C7": 1.44, "C7–C9": 1.41, "C9–C10": 1.49, "C9–O14": 1.33, "O14–Si15": 1.74, "Si15–H16": 1.73, "Si15–H17": 1.5}, "bader_charge_e": -0.72, "bader_charges_e": {"C1": 0.03, "C5": 0.43, "O6": -1.3, "C7": -0.09, "C9": 0.62, "C10": 0.01, "O14": -1.35, "Si15": 1.94}, "work_function_eV": {"clean": 5.14, "with_it": 4.24}, "d_band_centre_of_the_bonded_atoms_when_clean_eV": -1.33, "largest_move_of_a_slab_atom_Å": 0.51, "wavenumbers_cm-1": "477i 83 89 109 141 148 180 190 204 210 265 277 301 331 334 387 417 463 479 511 542 591 602 645 769 793 879 900 977 984 992 1004 1057 1111 1237 1285 1317 1351 1354 1389 1408 1421 1444 1465 1476 1561 2113 2920 2925 2978 2989 3005 3054 3074", "structure_Å": "C1 0.00 0.00 3.04; H2 1.03 0.34 2.93; H3 -0.67 0.81 2.73; H4 -0.20 -0.20 4.11; C5 -0.32 -1.25 2.26; O6 -1.69 -1.44 2.16; C7 0.42 -2.47 2.32; H8 -0.19 -3.38 2.27; C9 1.75 -2.74 2.71; C10 2.79 -1.79 3.21; H11 3.79 -2.11 2.88; H12 2.79 -1.82 4.31; H13 2.63 -0.75 2.88; O14 2.07 -4.02 2.81; Si15 3.18 -5.04 1.95; H16 2.18 -6.44 1.78; H17 3.94 -5.63 3.09; H18 5.17 -2.83 1.14; Ru(s) 0.62 -1.73 0.14; Si(s) -2.03 -1.76 0.50; Si(s) 1.42 -4.09 -0.19; Ru(s) 4.01 -4.13 -0.05; Ru(s) 2.28 -6.45 0.04; Ru(s) 5.68 -1.75 -0.11"}}, "doubts": ["Some of these results are doubtful; see the notes after them."], "notes_on_the_results": {"doubts": ["On PET-MAD the molecule broke as it landed in 50 of 112 tries, so it probably also has a faster way to split than this one."]}, "run_times": ["a search for a fragment's poses with the learned potential PET-MAD (82 atoms): 934 s on 16 vCPUs (AMD EPYC).", "a search for a step's saddles with the learned potential PET-MAD (82 atoms): 795 s on 16 vCPUs (AMD EPYC).", "rev-vdW-DF2 search for a saddle and its ends in our DFT code, with the learned potential PET-MAD choosing the steps, 2 runs (82 atoms): 465 to 837 s each on 16 vCPUs (AMD EPYC, Intel Xeon).", "rev-vdW-DF2 relaxation of a slab in our DFT code (64 atoms): 22 s on 16 vCPUs (AMD EPYC).", "rev-vdW-DF2 single point on a slab in our DFT code, with a search for lower electronic states, 3 runs (64 to 82 atoms): 13 to 196 s each on 16 vCPUs (AMD EPYC).", "r²SCAN+rVV10 single point on a slab in our DFT code, with a search for lower electronic states, 2 runs (64 to 82 atoms): 57 to 107 s each on 16 vCPUs (AMD EPYC).", "optB88-vdW single point on a slab in our DFT code, with a search for lower electronic states, 2 runs (64 to 82 atoms): 25 to 94 s each on 16 vCPUs (AMD EPYC).", "RPBE single point on a slab in our DFT code, with a search for lower electronic states, 2 runs (64 to 82 atoms): 15 to 25 s each on 16 vCPUs (AMD EPYC).", "searches for saddles and their ends with a learned potential, and not DFT (82 atoms): 17 s on one shared H100.", "rev-vdW-DF2 force constants of an adsorbate by finite differences in our DFT code, 3 runs (82 atoms): 323 to 352 s each on 16 vCPUs (AMD EPYC)."]}